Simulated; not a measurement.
{"formula": "La2CuRuO6", "space_group": "C2/m", "property": "infrared spectrum", "method": {"name": "PBEsol+U (U = 7 eV on Cu and 3.5 eV on Ru), from the harmonic vibrations at Γ and the Born charges", "program": "dft", "known_error": "In our tests of r²SCAN on 200 measured infrared and Raman lines of 41 crystals, half of the frequencies were within 1.6% and nine in ten within 7%, soft ones worst, but no intensity was compared with a measurement; none of those tests was on a magnet or was in PBEsol+U."}, "notes": ["By symmetry, the optical modes are 7Ag + 5Bg, seen in Raman spectra alone; and 6Au + 9Bu, seen in infrared spectra alone.", "Only a few kinds of bond are examined in naming a mode's motion, so it may also stretch others.", "The lines are at their harmonic, transverse frequencies. Stability away from Γ wasn't calculated. Intensities are areas, averaged over directions and for a mole of the formula as it's written. A relative one has the largest as 100, and is null where symmetry forbids the line. Brackets give the direction of the field that is absorbed. Only the main shares of the kinetic energy are given.", "HSE06, or a U, can also open a gap in a crystal that is really a metal, and an insulator's response then doesn't apply to it.", "The remaining notes are on the crystal's structure and ground state.", "r²SCAN binds monovalent Cu in oxides too weakly against divalent Cu and the metal, by about 0.1 eV for each Cu atom in our test against measurement. So it makes Cu₂O unstable against CuO and Cu, though the real one is stable.", "Without a U, r²SCAN can turn an insulating oxide or halide with moments into a metal.", "r²SCAN can give a metal moments that are too large, or that the real one lacks, and can choose the wrong order."], "caution": "Some of these results are doubtful; see the notes after them.", "values": {"infrared_active_lines": 15, "strongest_line_cm-1": 363, "its_intensity_km_per_mol": 1626, "total_intensity_km_per_mol": 9445, "highest_polar_longitudinal_frequency_cm-1": 662, "lines": [{"frequency_cm-1": 87, "symmetry": "Bg", "relative_intensity": null, "raman_active": true, "kinetic_energy": "La 76%, O 24%"}, {"frequency_cm-1": 117, "symmetry": "Au (∥ b)", "relative_intensity": 27, "raman_active": false, "kinetic_energy": "La 45%, O 24%, Ru 24%"}, {"frequency_cm-1": 125, "symmetry": "Ag", "relative_intensity": null, "raman_active": true, "kinetic_energy": "La 100%"}, {"frequency_cm-1": 126, "symmetry": "Bg", "relative_intensity": null, "raman_active": true, "kinetic_energy": "O 94%"}, {"frequency_cm-1": 147, "symmetry": "Bu (⊥ b)", "relative_intensity": 0, "raman_active": false, "kinetic_energy": "Cu 77%, La 22%"}, {"frequency_cm-1": 160, "symmetry": "Bg", "relative_intensity": null, "raman_active": true, "kinetic_energy": "O 100%"}, {"frequency_cm-1": 167, "symmetry": "Bu (⊥ b)", "relative_intensity": 15, "raman_active": false, "kinetic_energy": "La 45%, Ru 23%, Cu 21%"}, {"frequency_cm-1": 170, "symmetry": "Ag", "relative_intensity": null, "raman_active": true, "kinetic_energy": "La 99%"}, {"frequency_cm-1": 179, "symmetry": "Bu (⊥ b)", "relative_intensity": 41, "raman_active": false, "kinetic_energy": "Ru 37%, O 26%, La 24%"}, {"frequency_cm-1": 215, "symmetry": "Au (∥ b)", "relative_intensity": 8, "raman_active": false, "kinetic_energy": "Cu 49%, O 48%"}, {"frequency_cm-1": 236, "symmetry": "Bg", "relative_intensity": null, "raman_active": true, "kinetic_energy": "O 83%, La 17%"}, {"frequency_cm-1": 266, "symmetry": "Au (∥ b)", "relative_intensity": 18, "raman_active": false, "kinetic_energy": "O 71%, Cu 17%"}, {"frequency_cm-1": 269, "symmetry": "Bu (⊥ b)", "relative_intensity": 29, "raman_active": false, "kinetic_energy": "Cu 55%, Ru 28%"}, {"frequency_cm-1": 310, "symmetry": "Au (∥ b)", "relative_intensity": 37, "raman_active": false, "kinetic_energy": "O 80%, Ru 20%"}, {"frequency_cm-1": 314, "symmetry": "Ag", "relative_intensity": null, "raman_active": true, "kinetic_energy": "O 99%"}, {"frequency_cm-1": 332, "symmetry": "Au (∥ b)", "relative_intensity": 11, "raman_active": false, "kinetic_energy": "O 72%, Ru 15%"}, {"frequency_cm-1": 363, "symmetry": "Bu (⊥ b)", "relative_intensity": 100, "raman_active": false, "kinetic_energy": "O 76%, Ru 22%"}, {"frequency_cm-1": 380, "symmetry": "Bg", "relative_intensity": null, "raman_active": true, "kinetic_energy": "O 99%", "motion": "stretches Cu–O and Ru–O"}, {"frequency_cm-1": 380, "symmetry": "Bu (⊥ b)", "relative_intensity": 62, "raman_active": false, "kinetic_energy": "O 67%, Ru 25%"}, {"frequency_cm-1": 386, "symmetry": "Ag", "relative_intensity": null, "raman_active": true, "kinetic_energy": "O 100%"}, {"frequency_cm-1": 395, "symmetry": "Ag", "relative_intensity": null, "raman_active": true, "kinetic_energy": "O 100%"}, {"frequency_cm-1": 410, "symmetry": "Bu (⊥ b)", "relative_intensity": 1, "raman_active": false, "kinetic_energy": "O 98%"}, {"frequency_cm-1": 498, "symmetry": "Bu (⊥ b)", "relative_intensity": 72, "raman_active": false, "kinetic_energy": "O 81%, Ru 19%", "motion": "stretches Ru–O"}, {"frequency_cm-1": 530, "symmetry": "Ag", "relative_intensity": null, "raman_active": true, "kinetic_energy": "O 100%", "motion": "stretches Ru–O and Cu–O"}, {"frequency_cm-1": 555, "symmetry": "Au (∥ b)", "relative_intensity": 98, "raman_active": false, "kinetic_energy": "O 87%", "motion": "stretches Ru–O and Cu–O"}, {"frequency_cm-1": 601, "symmetry": "Bu (⊥ b)", "relative_intensity": 62, "raman_active": false, "kinetic_energy": "O 92%", "motion": "stretches Ru–O and Cu–O"}, {"frequency_cm-1": 664, "symmetry": "Ag", "relative_intensity": null, "raman_active": true, "kinetic_energy": "O 100%", "motion": "stretches Ru–O and Cu–O"}]}, "structure": {"cell": {"a": 9.943, "b": 5.426, "c": 5.588, "beta": 123.96}, "sites": [["La", "4i", 0.2508, 0, 0.7401], ["Cu", "2a", 0, 0, 0], ["Ru", "2d", 0, 0.5, 0.5], ["O", "4i", 0.2659, 0, 0.1722], ["O", "8j", 0.0545, 0.2511, 0.3085]], "relaxed_in": "r²SCAN", "starting_structure": "a calculated one from the Alexandria database"}, "ground_state": {"method": "r²SCAN", "program": "dft", "energy_above_hull_meV_per_atom": 29, "magnetic_order": "ferromagnetic", "kind_of_order_is_decided_in_this_method": false}, "notes_on_the_results": {"notes": ["In r²SCAN the gap is under 0.3 eV, so the crystal was relaxed again in PBEsol+U, with a U of 7 eV on Cu and 3.5 eV on Ru. These results are for that crystal, and the structure that is given is the one from which it began. The new cell is 1.2% smaller, and its gap on the k-mesh is 0.35 eV.", "The second strongest line, at 555 cm⁻¹, is 98% as strong as the strongest, so a small error could make them change places.", "The Born charges, as means over directions and each element's atoms, are 4.32 for La, 2.55 for Cu, 3.97 for Ru and −2.53 for O. A line's dipole needn't follow from the mean Born charges, since their principal values run from 2.82 to 5.29 for Ru and from −3.78 to −1.68 for O.", "The crystal has no gap in r²SCAN, and a separate run found one of 1.28 eV in HSE06.", "The remaining notes are on the crystal's structure and ground state.", "The magnetic order is undecided, since the lowest states are too close to rank with confidence.", "The gap depends on the order: in r²SCAN and on the same k-points, another state, with opposed spins and no net moment, has a gap of 0.24 eV.", "The ground state leaves out spin–orbit coupling, which is strong on Ru, and can change or remove the moments, and with them the order and any gap."]}, "run_times": {"this_property": ["PBEsol+U single point, 10 runs (10 atoms, spin-polarised): from 7 s (72 k-points) to 36 s (384 k-points) on 4 vCPUs, summing to 2.4 min.", "PBEsol+U search for the lowest filling of the orbitals, 2 runs (10 atoms, 3×3×3 k-mesh, spin-polarised, light settings): 6 to 51 s each on 4 vCPUs (Intel Xeon).", "PBEsol+U relaxation (10 atoms, 144 k-points, spin-polarised, 6 steps): 16 s on 16 vCPUs (Intel Xeon).", "PBEsol+U single point with band energies (10 atoms, 300 k-points, bands at 284 k-points, spin-polarised): 24 s on 16 vCPUs (Intel Xeon).", "PBEsol+U single point with band energies (10 atoms, 300 k-points, bands at 33 k-points, spin-polarised): 27 s on 4 vCPUs (Intel Xeon).", "PBEsol+U DFPT Γ-point phonons, permittivity and Born charges with their ground state (10 atoms, 300 k-points, further k-points of its own for the field's response, spin-polarised): 3.2 min on 16 vCPUs (Intel Xeon).", "Together these used 77 vCPU-minutes."]}}